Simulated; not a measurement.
{"formula": "FeAl3", "space_group": "Cmcm", "property": "magnetic ground state among collinear orders", "method": {"name": "r²SCAN", "program": "dft", "known_error": "On metals of V to Ni other than oxides and halides in our tests, it told rightly whether a magnet has a net moment or is an antiferromagnet in 82 of 96, made strong magnets' net moments 14% too large on average, and gave moments to 13 of 22 that have no magnetic order. Its competing phases and elements may have used any of our builds. Put on one zero, their energies agreed within 0.13 meV per atom in nine of ten, but about one magnetic run in fifty ended in another state."}, "notes": ["The moments are spins alone, and a site's is that within a sphere whose radius is about 0.4 of its atom's shortest bond.", "r²SCAN puts the magnetic metals Cr, Fe and Co too low in energy beside many of their compounds, so one that has been made can seem unstable, most of all where that element is among its competing phases.", "Plain r²SCAN's moments in the antiferromagnetic metals that we tested were about right where the measured ones are large, but 1 to 2 μB too high where those are about 2 μB or less. Plain r²SCAN also gives moments, small or large, to many metals that have no magnetic order."], "caution": "Some of these results are doubtful; see the notes after them.", "values": {"magnetic_order": "antiferromagnetic", "kind_of_order_is_decided_in_this_method": true, "net_moment_μB_per_formula_unit": 0.0, "site_moments_μB": {"Fe": [1.34, -1.34]}, "list_of_orders": [{"order": "the ground state's order (spins opposed in all of the Fe–Fe pairs at 3.01 Å, half at 4.34 Å, none at 6.05 Å, half at 6.08 Å and none at 6.23 Å)", "energy_meV_per_magnetic_atom": -51}, {"order": "spins opposed in all of the Fe–Fe pairs at 3.01 Å, half at 4.34 Å, none at 6.05 Å, half at 6.08 Å and all at 6.23 Å", "energy_meV_per_magnetic_atom": -27}, {"order": "spins opposed in all of the Fe–Fe pairs at 3.01 Å, half at 4.34 Å, all at 6.05 Å, half at 6.08 Å and none at 6.23 Å", "energy_meV_per_magnetic_atom": -25}, {"order": "spins opposed in half of the Fe–Fe pairs at 3.01 Å, 1/4 at 4.34 Å, none at 6.05 Å, 3/4 at 6.08 Å and half at 6.23 Å", "energy_meV_per_magnetic_atom": -3.7}, {"order": "parallel spins (0.9 μB on Fe)", "energy_meV_per_magnetic_atom": 0}]}, "structure": {"cell": {"a": 3.007, "b": 9.192, "c": 8.14}, "sites": [["Fe", "4c", 0, 0.2432, 0.25], ["Al", "4c", 0, 0.9581, 0.25], ["Al", "8f", 0, 0.3592, 0.543]], "relaxed_in": "r²SCAN", "starting_structure": "a calculated one from the Alexandria database"}, "ground_state": {"method": "r²SCAN", "program": "dft", "energy_above_hull_meV_per_atom": 58}, "notes_on_the_results": {"notes": ["By their coarse meshes of k-points, the list's energies can be several meV off.", "Another structure of this formula, one built by analogy with a form of FeGa₃, in space group P4_2/mnm, lies 39 meV per atom below the crystal.", "Spins are opposed in all of the Fe–Fe pairs at 3.01 Å and in half at 4.34 Å. The spins form (100) layers 1.5 Å apart, two up and two down.", "This is the lowest state found from 26 collinear starts. The list's distances and energies, per Fe, are from rougher runs with fewer k-points, on one structure close to the final one. With the two compared states relaxed and with the full k-points, this state lies 24 meV per Fe below parallel spins. The list leaves out further states, from +54 up."]}}